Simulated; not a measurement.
{"formula": "Li8Ta2O9", "space_group": "P-1", "property": "point defect", "of": {"defect": "interstitial H"}, "method": {"name": "r²SCAN supercell at one k-point, searched from several starting structures in PBEsol, corrected for its size, and set against HSE06's band edges", "program": "VASP 6.6.1, with our DFT code for the band edges and the permittivity, and pydefect 0.10.1 for the correction", "known_error": "Hydrogen's levels were 0.07 eV from measured ones on average in eight semiconductors, though in wide gaps it came out deep where a shallow state is also seen; formation energies were 0.5 eV off for Schottky and Frenkel pairs, nearly all in halides, and a like calculation of neutral oxygen vacancies was 0.8 eV off."}, "notes": ["Charges from +1 to −1 were calculated, in a supercell of 152 atoms whose images lie 8.8 Å apart. There, at one mean-value k-point, away from Γ, VASP relaxed ten defect structures with PBEsol, and then, with r²SCAN, the best at each charge that the defect held. A relaxation stops, often at its first step in the second functional, once it is predicted to gain under 4 meV more in the first or 8 meV in the second, and that gain is counted. One that runs out of steps may have up to 50 meV left. The size correction (after Kumagai and Oba) uses a static permittivity of 15.5 to 18.0 by axis.", "Only its likeliest places were calculated, so a lower one may have been missed. Only the nearest neighbours are listed, so longer bonds may be left out. In such a compound of Ta, HSE06's gap may be too wide as well as too narrow, and the levels' depths err with it. The edges' error also passes into the formation energies of charged states, and of those with a shallow or localised carrier.", "The remaining notes are on the crystal's structure and ground state.", "In a wide-gap oxide of Ti, V, Nb, Ta, Mo or W, the gap in r²SCAN is typically 0 to 15% below the measured edge of absorption, by our tests."], "caution": "Some of these results are doubtful; see the notes after them.", "values": {"host_band_gap_eV": 5.57, "stable_charges": [1, -1], "transition_levels": [{"charges": "+1/-1", "above_valence_band_eV": 3.44, "below_conduction_band_eV": 2.12}], "formation_energy_with_fermi_level_at_valence_band_top_eV": {"+1": -1.97, "-1": 4.91}, "formation_energy_with_fermi_level_in_mid_gap_eV": 0.81, "growth_for_these_energies": {"favours_the_defect": "most", "chemical_potentials_from_elements_at_0_K_eV": {"H": -0.71}, "in_equilibrium_with": ["H₂ gas at 1000 K and 1 bar"]}}, "structure": {"cell": {"a": 5.846, "b": 8.753, "c": 15.172, "alpha": 87.21, "beta": 79.21, "gamma": 70.63}, "sites": [["Li", "2i", 0.0259, 0.1259, 0.0415], ["Li", "2i", 0.0695, 0.6217, 0.4637], ["Li", "2i", 0.0909, 0.878, 0.7354], ["Li", "2i", 0.0976, 0.4095, 0.1404], ["Li", "2i", 0.1726, 0.6242, 0.237], ["Li", "2i", 0.1753, 0.8704, 0.5369], ["Li", "2i", 0.2061, 0.3729, 0.9603], ["Li", "2i", 0.242, 0.9095, 0.3479], ["Li", "2i", 0.287, 0.6269, 0.0493], ["Li", "2i", 0.2897, 0.3757, 0.764], ["Li", "2i", 0.3292, 0.1295, 0.4459], ["Li", "2i", 0.3716, 0.8388, 0.1587], ["Li", "2i", 0.4188, 0.379, 0.5219], ["Li", "2i", 0.4405, 0.877, 0.9794], ["Li", "2i", 0.4481, 0.1237, 0.2623], ["Li", "2i", 0.4727, 0.6602, 0.6468], ["Ta", "2i", 0.0077, 0.375, 0.3487], ["Ta", "2i", 0.1403, 0.1231, 0.8558], ["Ta", "2i", 0.2427, 0.129, 0.6391], ["Ta", "2i", 0.391, 0.6254, 0.8543], ["O", "2i", 0.0223, 0.355, 0.857], ["O", "2i", 0.0361, 0.1384, 0.5549], ["O", "2i", 0.0408, 0.874, 0.2524], ["O", "2i", 0.1021, 0.3766, 0.6591], ["O", "2i", 0.1005, 0.6351, 0.9401], ["O", "2i", 0.1304, 0.1434, 0.3433], ["O", "2i", 0.1459, 0.8889, 0.0632], ["O", "2i", 0.194, 0.6238, 0.7496], ["O", "2i", 0.205, 0.3852, 0.4359], ["O", "2i", 0.2641, 0.8733, 0.8414], ["O", "2i", 0.277, 0.6128, 0.5605], ["O", "2i", 0.3088, 0.3724, 0.247], ["O", "2i", 0.3413, 0.1117, 0.9426], ["O", "2i", 0.3591, 0.8968, 0.6425], ["O", "2i", 0.4217, 0.1255, 0.7501], ["O", "2i", 0.4231, 0.3627, 0.0569], ["O", "2i", 0.4753, 0.8556, 0.441], ["O", "2i", 0.4886, 0.6056, 0.1559]], "relaxed_in": "r²SCAN", "starting_structure": "a guess, made by putting other elements into another crystal's structure, and relaxing or resizing it with learned potentials"}, "ground_state": {"method": "r²SCAN", "program": "our DFT code", "energy_above_hull_meV_per_atom": 0, "magnetic_order": "none"}, "notes_on_the_results": {"notes": ["Aligned by the mean electrostatic potential, HSE06's valence-band top lies 0.77 eV below r²SCAN's, and its conduction-band bottom 0.31 eV above r²SCAN's, whose gap is 4.49 eV with the supercell's settings. These values leave out spin–orbit coupling, which narrows the ground state's gap by 0.03 eV. Unless it is said below, a deep level stays put while those edges move, so its depth changes by that edge's shift.", "The level (+1/−1) takes more than one electron at once (negative U), and there the charge 0 lies 1.15 eV higher with its electron self-trapped (and its self-interaction taken out).", "At a charge of +1, it has 1 O at 0.99 Å. At a charge of −1, it has 6 Li at 1.94 to 2.26 Å.", "These further numbers aren't settled. The distortion that traps the electron costs 1.12 eV, so that its light would peak at 3.48 eV.", "With the Fermi level at the valence-band top, the formation energy is 2.62 eV at a charge of 0. By these runs that charge is never stable.", "H₂ is taken as no richer than at 1000 K and 1 bar, and all else is at 0 K. Steam and hydrogen's other gaseous compounds are counted only as solids at 0 K, so in a crystal that hydrogen reduces easily the true formation energy is higher. With the Fermi level less than 1.97 eV above the valence-band top, or less than 0.65 eV below the conduction-band bottom, its energy is below zero, so it would form until it had pushed the Fermi level back."]}, "run_times": {"this_property": ["Our DFT code, r²SCAN single point (76 atoms, 16 k-points): 16 s on 16 vCPUs (AMD EPYC).", "Our DFT code, HSE06 single point with band energies (76 atoms, 12 k-points, bands at 6 k-points): 6.6 min on 32 vCPUs (AMD EPYC).", "Our DFT code, r²SCAN single point with band energies (76 atoms, 30 k-points, bands at 4 k-points): 20 s on 16 vCPUs (AMD EPYC).", "Our DFT code, r²SCAN DFPT Γ-point phonons, permittivity and Born charges with their ground state (76 atoms, 16 k-points, further k-points of its own for the field's response): 7.3 min on 16 vCPUs (AMD EPYC).", "pydefect, finite-size charge corrections, 14 runs: 2 to 7 s each on 4 vCPUs, summing to 45 s.", "Its runs, timed or not, include those on the perfect crystal, and any on an element, but not those behind its hull of competing phases."]}}